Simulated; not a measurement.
{"formula": "ZnIn2S4", "space_group": "P-3m1", "property": "lattice thermal conductivity", "of": {"temperature_K": 300}, "method": {"name": "the phonons' Boltzmann equation with three-phonon, four-phonon and isotope scattering, and wave-like tunnelling between branches, on forces from r²SCAN+rVV10", "program": "The DFT code, phono3py 4.13 and FourPhonon 1.3, with our own scripts for the force constants", "known_error": "In our test of r²SCAN+rVV10 near 300 K on 14 crystals of layers or chains, and none of molecules, it was typically a factor of 1.4 from the measured value, and mostly too high."}, "notes": ["The crystal is taken as perfectly ordered, and any mixing of its elements on one kind of site, as in a solid solution, would usually lower the conductivity, and greatly if their masses differ widely.", "The conductivity is a mean over directions, for the perfect lattice as it is at 0 K, whether or not that survives to this temperature.", "The force constants were fitted to the forces in 86 randomly displaced supercells, with Born charges found by perturbation theory with r²SCAN.", "Across weak bonds the value is the least sure: in three layered crystals, other random supercells moved it by 11 to 24%, and the ratio of the best direction to the worst by up to 37%.", "The strongest bonds set the cubic forces' share, which says little of a loosely held atom.", "The carriers' medians are weighted by the heat that each mode carries, and that of the free path needn't be the product of the other two. These medians follow whichever modes still carry the heat, so more scattering can raise them.", "The carriers' speed along a direction is only its part that way, and the figures that name no direction are of the mean.", "Branches are counted from the lowest at each wavevector.", "The phonons' mesh has 507 wavevectors, and a listed mode's share of the heat is that of all its equivalent wavevectors together. The modes nearest Γ also stand for the longer waves that the mesh misses, so their shares, and those of the lowest frequencies, depend on the mesh.", "Tunnelling between branches is in the conductivity, and is left out of the shares of the heat and of the medians.", "The grains' walls are taken to scatter every phonon. The values by axis within one grain have the bulk crystal's tunnelling.", "An element's sites are numbered in the order in which the structure lists them.", "Wavevectors q are in the reciprocal axes of the conventional cell."], "caution": "Some of these results are doubtful; see the notes after them.", "values": {"conductivity_W_per_m_K": 4.0, "conductivity_by_axis_W_per_m_K": {"a": 5.7, "b": 5.7, "c": 0.82}, "isotopically_pure_conductivity_W_per_m_K": 4.1, "conductivity_in_100_nm_grains_W_per_m_K": 2.8, "conductivity_by_axis_within_one_100_nm_grain_W_per_m_K": {"a": 4.0, "b": 4.0, "c": 0.41}, "frequency_below_which_heat_is_carried_in_100_nm_grains_cm-1": {"50%": 59, "90%": 93}, "percent_of_heat_by_the_lowest_three_branches_in_100_nm_grains": 15, "lattice_thermal_diffusivity_mm2_per_s": 2.5, "isochoric_heat_capacity_MJ_per_m3_K": 1.64, "heat_carriers": {"median_free_path_nm": 29, "median_speed_km_per_s": 2.1, "median_lifetime_ps": 13, "percent_of_heat_capacity_that_carries_half_the_heat": 1.8}, "heat_carriers_along_the_best_direction": {"median_speed_km_per_s": 1.9, "median_lifetime_ps": 12, "percent_of_heat_capacity_that_carries_half_the_heat": 1.2}, "heat_carriers_along_the_worst_direction": {"median_speed_km_per_s": 1.7, "median_lifetime_ps": 54, "percent_of_heat_capacity_that_carries_half_the_heat": 0.06}, "frequency_below_which_heat_is_carried_cm-1": {"50%": 50, "90%": 84}, "percent_of_heat_by_frequency_cm-1": {"0 to 20": 13, "20 to 40": 23, "40 to 60": 23, "60 to 80": 29, "80 to 100": 6, "100 to 120": 1, "over 120": 5}, "percent_of_heat_by_branch": {"1": 7, "2": 10, "3": 5, "4": 7, "5": 7, "6": 10, "7 to 42": 54}, "modes_that_carry_the_most_heat": [{"branch": 9, "at": "q = (1/13, 0, 0)", "equivalent_wavevectors": 6, "frequency_cm-1": 36, "speed_km_per_s": 4.1, "lifetime_ps": 31, "percent_of_heat": 4.2}, {"branch": 2, "at": "q = (1/13, 0, 0)", "equivalent_wavevectors": 6, "frequency_cm-1": 19, "speed_km_per_s": 2.4, "lifetime_ps": 88, "percent_of_heat": 4.0}, {"branch": 13, "at": "q = (1/13, 1/13, 1/3)", "equivalent_wavevectors": 12, "frequency_cm-1": 71, "speed_km_per_s": 4.0, "lifetime_ps": 21, "percent_of_heat": 3.0}, {"branch": 2, "at": "q = (1/13, 0, 1/3)", "equivalent_wavevectors": 6, "frequency_cm-1": 21, "speed_km_per_s": 2.2, "lifetime_ps": 84, "percent_of_heat": 2.9}, {"branch": 13, "at": "q = (1/13, 0, 0)", "equivalent_wavevectors": 6, "frequency_cm-1": 47, "speed_km_per_s": 4.3, "lifetime_ps": 23, "percent_of_heat": 1.9}, {"branch": 13, "at": "q = (0, 1/13, 1/3)", "equivalent_wavevectors": 6, "frequency_cm-1": 47, "speed_km_per_s": 4.2, "lifetime_ps": 22, "percent_of_heat": 1.8}, {"branch": 3, "at": "q = (1/13, 1/13, 1/3)", "equivalent_wavevectors": 12, "frequency_cm-1": 34, "speed_km_per_s": 2.3, "lifetime_ps": 31, "percent_of_heat": 1.6}, {"branch": 1, "at": "q = (1/13, 0, 0)", "equivalent_wavevectors": 6, "frequency_cm-1": 10, "speed_km_per_s": 1.6, "lifetime_ps": 68, "percent_of_heat": 1.6}], "heat_capacity_weighted_anharmonic_linewidth_percent_of_frequency": 6.5, "cubic_forces_at_classical_thermal_displacements_percent_of_harmonic": 20, "four_phonon_percent_of_heat_carrying_phonons_scattering": 11, "tunnelling_percent_of_conductivity": 3}, "structure": {"cell": {"a": 3.883, "c": 24.776}, "sites": [["Zn", "2d", "1/3", "2/3", 0.0421], ["In", "2c", 0, 0, 0.2316], ["In", "2d", "1/3", "2/3", 0.6068], ["S", "2d", "1/3", "2/3", 0.1835], ["S", "2d", "1/3", "2/3", 0.4388], ["S", "2d", "1/3", "2/3", 0.703], ["S", "2d", "1/3", "2/3", 0.9384]], "relaxed_in": "r²SCAN+rVV10", "starting_structure": "a calculated one from the Materials Project"}, "ground_state": {"method": "r²SCAN+rVV10", "program": "dft", "energy_above_hull_meV_per_atom": 83, "magnetic_order": "none"}, "notes_on_the_results": {"notes": ["The conductivity would be 15% higher without four-phonon scattering, and 4% lower in the relaxation-time approximation.", "Our own correction for the longest sound waves, which phono3py's mesh samples poorly, gives 9% of the conductivity.", "Tunnelling isn't calculated again for the mean values without four-phonon scattering, with one isotope of each element and in grains, but is held at 0.12 W/(m K).", "By the fitted force constants, the lowest optical mode at Γ is 17 cm⁻¹, moving the atoms mostly perpendicular to c, with 48% of its kinetic energy on In (44% on In2), 27% on Zn and 25% on S (13% on S4 and 11% on S2); and the lowest mode of the waves that double the cell, at A, is 9 cm⁻¹, moving the atoms mostly perpendicular to c, with 38% of its kinetic energy on In (33% on In1), 32% on S (15% on S4) and 30% on Zn. Under 40 cm⁻¹ the fit can be off by tens of cm⁻¹, and can hide a weak instability.", "At 300 K its phonons are strongly damped. Heat then also shifts their frequencies, which is left out, and can change the value by a third or more.", "In its harmonic spectrum, by frozen waves, a mode at Γ or on the zone's boundary is too soft, beside the calculation's noise, to be sure of its frequency or that it's real.", "The remaining notes are on the crystal's structure and ground state.", "The crystal's relaxation moved far from the starting structure.", "The crystal lies 83 meV per atom above another structure of this formula, one from the Materials Project in space group Fd-3m.", "At its size, the gap in r²SCAN+rVV10 is typically 20 to 40% too narrow, by our tests, and can be under half the real one."]}, "run_times": {"this_property": ["Drawing of randomly displaced supercells: 1 s on 4 vCPUs (Intel Xeon).", "r²SCAN+rVV10 single point, 90 runs: from 8 s (42 atoms, 10 k-points) to 40 s (70 atoms, 12 k-points) on 16 vCPUs (AMD EPYC), summing to 23 min.", "r²SCAN DFPT permittivity and Born charges with their ground state (14 atoms, 144 k-points, 441-point k-mesh for the density and further k-points of its own for the field's response): 1.9 min on 16 vCPUs (AMD EPYC).", "phono3py and FourPhonon, phonon Boltzmann transport with three-phonon scattering and randomly sampled four-phonon processes, after a fit of force constants to given forces (14 atoms, 507 three-phonon q-points): 4.1 min on 16 vCPUs (Intel Xeon).", "Together these used 7.8 vCPU-hours."]}}